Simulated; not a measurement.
{"formula": "CaLa2InN", "space_group": "P4/mmm", "property": "relaxed structure and formation energy", "method": {"name": "r²SCAN+rVV10", "program": "dft", "known_error": "On compounds with a large volume per atom in our tests, it missed measured formation enthalpies by 0.06 eV per atom and volumes by 1.7% on average. Its competing phases and elements may have used one too. Put on one zero, their energies agreed within 0.13 meV per atom in nine of ten, but about one magnetic run in fifty ended in another state."}, "notes": ["A learned potential took the relaxation's first steps, and DFT finished it. No distortion of lower symmetry was looked for, except any that an order of spins or orbitals brings, so the crystal may be unstable against one.", "The hull is built from a list of measured and predicted phases of these elements, in the same method. Most of those were relaxed by a learned potential and then loosely by DFT, which in a few left the potential's cell as it was.", "The states at the Fermi level are averaged over about 0.1 eV.", "The formation energy is relative to fcc Ca, double hcp La, fcc In and N₂ molecules.", "Our list of phases has no other structure of this formula, so none was compared."], "structure": {"cell": {"a": 5.11, "c": 4.942}, "sites": [["Ca", "1a", 0, 0, 0], ["La", "2e", 0, 0.5, 0.5], ["In", "1c", 0.5, 0.5, 0], ["N", "1b", 0, 0, 0.5]], "relaxed_in": "r²SCAN+rVV10", "before_relaxation": {"source": "a calculated one from the Alexandria database", "space_group": "P4/mmm", "cell": {"a": 5.129, "c": 4.989}, "sites": [["Ca", "1a", 0, 0, 0], ["La", "2e", 0, 0.5, 0.5], ["In", "1c", 0.5, 0.5, 0], ["N", "1b", 0, 0, 0.5]]}}, "values": {"formation_energy_eV_per_atom": -1.03, "energy_above_hull_meV_per_atom": 0, "cohesive_energy_eV_per_atom": 4.65, "band_gap_eV": 0.0, "states_at_fermi_level_per_eV_per_atom": 0.29, "unenhanced_sommerfeld_coefficient_mJ_per_K2_per_mol_of_atoms": 0.69, "density_g_per_cm3": 5.75, "volume_Å3_per_atom": 25.81, "magnetic_order": "none", "dimensions_of_bonding": 3, "is_polar": false, "nearest_neighbours_Å": {"Ca–N": 2.47, "La–N": 2.56, "La–In": 3.55}, "neighbours": {"Ca": "2 N at 2.47 Å (180° apart), 8 La at 3.55 Å and 4 In at 3.61 Å", "La": "2 N at 2.56 Å (180° apart), 4 Ca at 3.55 Å, 4 In at 3.55 Å and 4 La at 3.61 Å", "In": "8 La at 3.55 Å and 4 Ca at 3.61 Å [cuboctahedron]", "N": "2 Ca at 2.47 Å and 4 La at 2.56 Å [NCa₂La₄ octahedron]"}, "lowest_mixture_of_other_formulas": [{"formula": "Ca2La7In3N3", "space_group": "Cmmm", "share_of_atoms": 0.75, "formation_energy_eV_per_atom": -1.028, "structure_is_from": "our own calculations"}, {"formula": "Ca2LaInN", "space_group": "P4/mmm", "share_of_atoms": 0.25, "formation_energy_eV_per_atom": -0.933, "structure_is_from": "Alexandria"}], "energy_above_that_mixture_meV_per_atom": -26}, "notes_on_the_results": {"notes": ["The relaxed crystal is itself among the listed phases, one from Alexandria.", "No lower state came from starting with parallel spins.", "It has no gap, as the valence and conduction bands overlap, by at least 0.65 eV."]}, "run_times": {"relaxation_and_ground_state": ["The learned potential PET-MAD, first guess at the structure, which DFT may not use (5 atoms): 9 s on 4 vCPUs (Intel Xeon).", "r²SCAN+rVV10 single point, 5 runs (5 atoms): from 7 s (250 k-points, light settings) to 15 s (686 k-points) on 4 vCPUs (AMD EPYC), summing to 54 s.", "r²SCAN+rVV10 relaxation (5 atoms, 288 k-points, 4 steps): 13 s on 4 vCPUs (AMD EPYC).", "r²SCAN+rVV10 single point with band energies, 3 runs (5 atoms, 320 k-points): from 8 s (bands at 6 k-points) to 12 s (bands at 174 k-points) on 4 vCPUs (AMD EPYC), summing to 30 s.", "r²SCAN+rVV10 single point with band energies (5 atoms, 320 k-points, bands at 500 k-points): 10 s on 16 vCPUs (AMD EPYC).", "Together these used 9.7 vCPU-minutes."]}}